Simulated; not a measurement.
{"formula": "BaSrAu2", "space_group": "Amm2", "property": "optical response and colour of a metal", "method": {"name": "r²SCAN", "program": "dft", "known_error": "In our tests on 21 metals, its reflectance near 633 nm missed the measured one by 4 percentage points in the median, but by 19 to 28 in copper, TiN and AuAl₂, and in an earlier test by 38 in VN."}, "notes": ["The spectrum is that of independent particles, without local fields or spin–orbit coupling. The free electrons' damping isn't calculated, but taken as 0.1 eV. The transitions between bands are smeared by 0.1 eV, and their lifetimes, which would smooth peaks and dips, are left out.", "A reflectance is a flat surface's at normal incidence, and the colour is that of its mirror reflection in daylight. They and ε are means over polarisations. The film is free-standing and has that mean ε, and the sunlight is AM1.5G. The sphere is far smaller than the wavelength, and a value for a range is a mean over photon energy. The dip is the lowest clear local minimum from 390 to 750 nm, and its place is only rough.", "r²SCAN puts the filled d bands of Au too high, so any transitions from them begin too low, in a true metal by some tenths of an eV.", "The lowest plasmon is taken as the first energy at which ε₁ rises through zero with an ε₂ under 2, or under 5 if that zero is sharp. The strongest peak of energy loss can lie far higher."], "values": {"unscreened_plasma_energy_of_free_electrons_eV": 3.86, "least_unscreened_plasma_energy_over_polarisations_eV": 3.14, "polarisation_of_plasmon_and_onset": "along a", "lowest_plasmon_eV": 2.13, "interband_onset_eV": null, "width_of_clear_window_above_plasmon_eV": 0.0, "reflectance_percent": {"450 nm": 31, "550 nm": 34, "633 nm": 54, "650 nm": 57}, "permittivity_at_633_nm": {"ε1": -4.1, "ε2": 5.4}, "dip_in_reflectance": {"wavelength_nm": 500, "reflectance_percent": 29}, "interband_ε2": {"0.5 eV": 41, "0.75 eV": 32, "1 eV": 21, "1.25 eV": 17, "1.5 eV": 12, "2 eV": 4.9, "3 eV": 6.3, "5 eV": 5.3}, "plasmonic_quality_−ε1/ε2_at_633_nm": 0.76, "colour_CIELAB": {"L*": 67, "a*": 14, "b*": 9, "C*": 17}, "sunlight_absorbed_by_an_opaque_piece_percent": 45, "daylight_through_a_10_nm_film_percent": 61, "width_of_hyperbolic_range_eV": 0.0, "absorption_of_a_small_sphere_in_water_um2_per_um3": {"400 to 700 nm": 33, "700 to 1350 nm": 9.4}, "mean_interband_ε2_from_800_to_2500_nm": 24}, "structure": {"cell": {"a": 4.838, "b": 4.394, "c": 11.904}, "sites": [["Ba", "2a", 0, 0, 0], ["Sr", "2b", 0.5, 0, 0.2736], ["Au", "2a", 0, 0, 0.7182], ["Au", "2b", 0.5, 0, 0.5635]], "relaxed_in": "r²SCAN", "starting_structure": "a calculated one from the Alexandria database"}, "ground_state": {"method": "r²SCAN", "program": "dft", "energy_above_hull_meV_per_atom": 13, "magnetic_order": "none"}, "notes_on_the_results": {"notes": ["The free electrons' plasma energy is 3.86 eV (4.5 along a, 3.9 along b and 3.1 along c). The plasmon is given for light polarised along a, where the crystal conducts best. With the transitions between bands, the lowest plasmon lies at 2.13 eV, where that polarisation's ε₁ rises through zero and ε₂, with the free electrons' part, is 3.4. With such a loss a zero counts only if its width is under a fifth of its energy, and this one's width is 0.37 eV. By axis, the lowest plasmons are: 2.13 eV along a, none under 8 eV (a zero at 2.91 eV is too damped) along b and 2.42 eV (a zero at 0.58 eV is too damped) along c.", "Up to 8 eV, the mean ε₂ of the transitions between bands has local peaks of 41 at 0.5 eV, 7.3 at 3.3 eV and 5.7 at 4.6 eV. For light polarised along a, the ε₂ of the transitions between bands is already over 1 at 0.3 eV, the lowest energy that is looked at, so no onset is given. It is over 1 at the plasmon, so no clear window, in which it would stay under 1, opens there.", "At 633 nm, by axis, ε is −3.6 + 3.7i along a, −2.9 + 5.9i along b and −6.0 + 6.8i along c. Depending on the polarisation, it reflects 55% along a, 47% along b and 60% along c, a contrast of 13 points.", "Between 0.5 and 5 eV, a small sphere of it in water absorbs with its most prominent peak at 2.01 eV, where its cross-section for each volume is 43 μm² per μm³ and ε is −2.5 + 3.4i for the polarisation that absorbs most. By 5 eV that cross-section has risen further, to 69. The sphere's plasmon needs ε₁ near −3.5 and a small ε₂.", "From 4.58 eV to 5.83 eV, ε₁ is negative for one polarisation and positive for another, and that is the widest of several such stretches. But to count as hyperbolic it has to be larger in size than ε₂ in both, and no such range is 0.05 eV wide. Within that stretch it comes nearest at 4.96 eV, where ε is −0.86 + 4.5i along a, 2.9 + 5.9i along b and −0.34 + 5.4i along c."]}, "run_times": {"this_property": ["r²SCAN single point with independent-particle optics (4 atoms, 480 k-points, 240-point k-mesh for the optics, 75 bands, k·p interpolation between the k-points): 58 s on 4 vCPUs (AMD EPYC)."]}}